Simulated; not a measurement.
{"material": "amorphous Al₀.₉Nb₀.₁O₁.₆ on monolayer MoS₂", "family": "amorphous insulators on monolayer channels", "design": {"channel": "MoS2", "host": "Al", "guest": "Nb", "share": 0.1, "nitrogen": 0}, "what": "one periodic stack of amorphous Al₀.₉Nb₀.₁O₁.₆ and monolayer MoS₂, with two interfaces", "formula": "Al45Mo12Nb5H8O84S24", "method": "A stack is periodic, with one perfect trigonal prismatic sheet of 12 formula units between the two faces of a film of the insulator. The film was melted and quenched alone by the learned potential PET-MAD, with every mass set to 25 u, and four hydrogens on each face, which extra anions balance (two H₂O in an oxide). Restraints kept it within 21 Å, the anions apart, and each hydrogen on an anion near its face. That potential, with D3's dispersion, laid the sheet on the film and set the stack's height. Then r²SCAN+rVV10 relaxed its atoms for up to about eight steps at Γ, and r²SCAN at one other k-point lined up the sheet and the film's middle by the potentials at their atoms. The insulator's edges are medians over 6 cells of the glass alone, which PET-MAD quenched and r²SCAN relaxed. They are from PBE0 with 1/ε∞ of exact exchange, in one snapshot of PET-MAD's zero-point and 300 K vibrations. The sheet is cut from the 2H crystal, as r²SCAN+rVV10 relaxes that. Its edges are the free sheet's in HSE06, each moved as spin–orbit coupling moves r²SCAN's. The code is our DFT code, but for the crystal, the spin–orbit shifts and the glass's ε∞, which are VASP's.", "check_against_measurements": {"summary": "This method failed its check, against 20 barriers for holes by photoemission on MoS₂ and WS₂ of one or more layers. A change of insulator was 1.31 eV off (root mean square), where 0.5 was allowed and predicting no change gives 1.28. The values were 1.0 eV off, and the worst, one each of TiO₂ and ZnO, 2.5 eV. Three changes of channel on silica were 0.95 eV off, against 0.57. Six conduction edges by internal photoemission were from 0.4 eV too low to 1.4 eV too high. These figures are from before hydrogen was tethered to the anions in the melt. The channel's gap, which the barrier for electrons subtracts, is unchecked, as are the density, the permittivity and the bonds.", "properties": {}}, "caveats": ["The barriers rest on the dipoles of the film's faces, which the potential and the assumed amount of hydrogen set, and the standard errors leave that out. The potential feels no long-range field, and nothing keeps a film unpolarised. So a stack's barriers are for the film's middle, between faces whose own can differ by 2 eV. An insulator that is grown on a sheet may meet it quite differently, and its screening of the sheet's gap isn't included.", "A stack has a gap if r²SCAN gives it over 0.3 eV at its one k-point. The others are averaged in, and the mean is unsound if they are the majority.", "By our own rule, a cell is partly crystallised if its cations' strongest Bragg peak is over half a perfect crystal's. Glassy ones have 0.15 to 0.4 of it, and some lie between.", "The hybrid's gaps of these glasses can miss those of real films by about 2 eV either way. Silica's is 9.9 eV against a measured 8.9 (Afanas'ev and Stesmans, 2000).", "The quick quench leaves defects in some films, such as molecules of water, or silicon with under four anions."], "against_photoemission": "This very pair wasn't compared. In the check's Al₂O₃ on monolayer MoS₂, the insulator's conduction edge over the channel's valence edge is 0.31 eV above one group's measured value, and the barrier for holes is 0.61 eV below one group's measured value. In the check's Al₂O₃ on multilayer MoS₂, the barrier for holes is within 0.1 eV of the median of 2 series of measurements (whose values span 0.0 eV). This design may miss by another amount.", "this_stack": {"electron_barrier_ev": 2.773, "hole_barrier_ev": 2.061, "r2scan_gap_at_one_k_point_ev": 1.603}, "mean_of_all_stacks": {"electron_barrier_ev": 1.982, "hole_barrier_ev": 2.853, "percent_with_a_gap": 100.0}, "partly_crystallised": false, "strongest_bragg_peak_of_the_cations": 0.294, "closest_pair_across_without_hydrogen": {"atoms": "S–O", "angstrom": 2.78}, "hydrogens_on_no_anion": 0, "oxygens_with_two_or_more_hydrogens": 0, "quench_ps": 14.1, "structure_from_learned_potential": {"lattice_angstrom": [[11.0, 0.0, 0.0], [-5.5, 9.526, 0.0], [0.0, 0.0, 24.477]], "sites_fractional": [["Mo", 0.1581, 0.648, 0.0659], ["S", 0.8245, 0.3145, 0.0024], ["S", 0.8247, 0.3146, 0.1291], ["Mo", 0.3236, 0.9813, 0.0664], ["S", 0.9917, 0.648, 0.0024], ["S", 0.9918, 0.6485, 0.1294], ["Mo", 0.1573, 0.1464, 0.0648], ["S", 0.8241, 0.8131, 0.0019], ["S", 0.8246, 0.8147, 0.1292], ["Mo", 0.3253, 0.4817, 0.0658], ["S", 0.9908, 0.1474, 0.0012], ["S", 0.9911, 0.1452, 0.1275], ["Mo", 0.4919, 0.8143, 0.0665], ["S", 0.1587, 0.482, 0.0022], ["S", 0.1578, 0.4811, 0.129], ["Mo", 0.4912, 0.314, 0.0657], ["S", 0.1576, 0.9802, 0.002], ["S", 0.1564, 0.9815, 0.1295], ["Mo", 0.6581, 0.648, 0.0659], ["S", 0.325, 0.3148, 0.0019], ["S", 0.3236, 0.3123, 0.1286], ["Mo", 0.8238, 0.9794, 0.065], ["S", 0.4919, 0.649, 0.0027], ["S", 0.492, 0.6476, 0.1299], ["Mo", 0.6575, 0.147, 0.0658], ["S", 0.3255, 0.8151, 0.0033], ["S", 0.3247, 0.815, 0.1296], ["Mo", 0.8252, 0.4816, 0.0658], ["S", 0.49, 0.1471, 0.0028], ["S", 0.4917, 0.1482, 0.1296], ["Mo", 0.9907, 0.8144, 0.0658], ["S", 0.6581, 0.4811, 0.0023], ["S", 0.6584, 0.4814, 0.1292], ["Mo", 0.9915, 0.3141, 0.0653], ["S", 0.6567, 0.98, 0.0025], ["S", 0.6592, 0.9815, 0.1294], ["O", 0.7214, 0.4711, 0.3705], ["Al", 0.609, 0.9055, 0.7633], ["O", 0.6299, 0.0746, 0.3035], ["O", 0.2266, 0.0081, 0.5599], ["Al", 0.9807, 0.7134, 0.7814], ["Al", 0.4018, 0.0287, 0.5514], ["O", 0.2628, 0.5668, 0.8341], ["O", 0.7075, 0.8845, 0.3597], ["O", 0.5642, 0.421, 0.2678], ["O", 0.6863, 0.7075, 0.5856], ["O", 0.2713, 0.0492, 0.3574], ["O", 0.6821, 0.439, 0.6728], ["Nb", 0.619, 0.3423, 0.5937], ["O", 0.5855, 0.453, 0.5492], ["O", 0.3972, 0.2572, 0.7283], ["O", 0.4, 0.8895, 0.8714], ["O", 0.4656, 0.9762, 0.4891], ["O", 0.0113, 0.4716, 0.426], ["Al", 0.861, 0.0966, 0.5617], ["Al", 0.0839, 0.8233, 0.5662], ["O", 0.0801, 0.616, 0.3345], ["O", 0.7369, 0.9308, 0.515], ["O", 0.4931, 0.3573, 0.4442], ["Al", 0.0155, 0.744, 0.3158], ["Al", 0.6131, 0.671, 0.6534], ["Al", 0.537, 0.7293, 0.3698], ["Al", 0.5409, 0.0798, 0.8487], ["Al", 0.7173, 0.3149, 0.3855], ["O", 0.6648, 0.0568, 0.8077], ["Al", 0.1734, 0.3877, 0.7953], ["O", 0.9732, 0.6121, 0.7213], ["Al", 0.1641, 0.1331, 0.5892], ["O", 0.9952, 0.2873, 0.2339], ["Al", 0.1911, 0.0154, 0.2877], ["Al", 0.2904, 0.4411, 0.6591], ["O", 0.437, 0.9415, 0.6055], ["O", 0.5327, 0.1917, 0.3769], ["O", 0.9922, 0.2269, 0.4461], ["Al", 0.4095, 0.2815, 0.8019], ["O", 0.7479, 0.3122, 0.454], ["O", 0.3839, 0.1291, 0.2653], ["O", 0.5199, 0.7571, 0.64], ["Al", 0.7575, 0.6275, 0.543], ["Al", 0.818, 0.8249, 0.7499], ["Nb", 0.4569, 0.0504, 0.3216], ["O", 0.8844, 0.7496, 0.3651], ["O", 0.249, 0.5364, 0.6088], ["Al", 0.2851, 0.7427, 0.8266], ["O", 0.0091, 0.9004, 0.2896], ["O", 0.0582, 0.7488, 0.4394], ["O", 0.8152, 0.5375, 0.5899], ["Al", 0.3721, 0.8763, 0.7116], ["Al", 0.0509, 0.2163, 0.2843], ["Al", 0.9176, 0.3206, 0.4739], ["O", 0.912, 0.0778, 0.3202], ["O", 0.2534, 0.2983, 0.6182], ["O", 0.0292, 0.4589, 0.5232], ["Al", 0.8588, 0.6038, 0.6607], ["O", 0.8773, 0.6049, 0.2721], ["O", 0.7289, 0.991, 0.6103], ["O", 0.0235, 0.0941, 0.5426], ["Nb", 0.1129, 0.6368, 0.4752], ["O", 0.9905, 0.4718, 0.6438], ["O", 0.2806, 0.9682, 0.7042], ["O", 0.801, 0.1887, 0.5222], ["O", 0.45, 0.1615, 0.828], ["O", 0.6225, 0.7464, 0.7703], ["O", 0.0037, 0.8685, 0.7456], ["Al", 0.4401, 0.8058, 0.4799], ["O", 0.8453, 0.2485, 0.7221], ["O", 0.1997, 0.8487, 0.2864], ["Al", 0.5464, 0.4216, 0.7144], ["O", 0.2041, 0.1538, 0.4505], ["O", 0.7023, 0.2204, 0.6259], ["O", 0.5383, 0.6109, 0.8722], ["Nb", 0.3492, 0.2194, 0.4019], ["O", 0.4457, 0.2099, 0.6257], ["Al", 0.858, 0.886, 0.3241], ["Al", 0.912, 0.777, 0.4463], ["O", 0.5571, 0.9758, 0.7036], ["Al", 0.3215, 0.1373, 0.6776], ["O", 0.1831, 0.1724, 0.2688], ["O", 0.5544, 0.1931, 0.5358], ["O", 0.7253, 0.7412, 0.2788], ["O", 0.288, 0.3318, 0.8141], ["Al", 0.0326, 0.1056, 0.4688], ["O", 0.8424, 0.2913, 0.3484], ["Al", 0.7663, 0.0899, 0.35], ["O", 0.5526, 0.7769, 0.4388], ["Al", 0.6091, 0.0364, 0.6377], ["O", 0.3535, 0.3289, 0.3444], ["O", 0.7019, 0.0656, 0.4208], ["O", 0.9083, 0.9393, 0.4385], ["O", 0.3942, 0.8777, 0.3525], ["O", 0.0194, 0.7726, 0.634], ["O", 0.123, 0.7221, 0.8137], ["O", 0.7683, 0.707, 0.6894], ["O", 0.1896, 0.4594, 0.7201], ["O", 0.5695, 0.4536, 0.7851], ["O", 0.4077, 0.8196, 0.7737], ["O", 0.8183, 0.6999, 0.8048], ["Al", 0.0978, 0.8965, 0.6863], ["O", 0.1775, 0.737, 0.5453], ["Al", 0.644, 0.1389, 0.4844], ["Al", 0.6289, 0.8282, 0.5711], ["O", 0.8096, 0.9833, 0.7513], ["O", 0.9378, 0.7762, 0.5246], ["Al", 0.7322, 0.925, 0.4425], ["O", 0.3489, 0.4385, 0.2455], ["O", 0.6398, 0.1555, 0.9073], ["O", 0.2585, 0.7241, 0.6733], ["O", 0.1268, 0.3817, 0.3237], ["O", 0.5814, 0.5935, 0.3681], ["Nb", 0.6928, 0.5736, 0.3063], ["O", 0.7412, 0.6351, 0.4676], ["Al", 0.2797, 0.5101, 0.2914], ["Al", 0.6316, 0.6208, 0.8137], ["O", 0.1413, 0.0561, 0.6553], ["O", 0.4519, 0.7511, 0.5446], ["Al", 0.0719, 0.4313, 0.5884], ["Al", 0.2604, 0.7347, 0.3146], ["Al", 0.3585, 0.7316, 0.6092], ["O", 0.2829, 0.6885, 0.4473], ["O", 0.3743, 0.6491, 0.3356], ["Al", 0.0171, 0.4372, 0.3569], ["Al", 0.6293, 0.5138, 0.4215], ["O", 0.4723, 0.5097, 0.6779], ["O", 0.9681, 0.2505, 0.6071], ["Al", 0.8493, 0.1548, 0.7769], ["Al", 0.1072, 0.5664, 0.698], ["O", 0.256, 0.6354, 0.252], ["Al", 0.3748, 0.2944, 0.2731], ["O", 0.002, 0.2683, 0.8108], ["Al", 0.8684, 0.2877, 0.6562], ["H", 0.935, 0.2311, 0.2049], ["H", 0.1879, 0.6132, 0.2234], ["H", 0.8881, 0.5254, 0.263], ["H", 0.4049, 0.4967, 0.2155], ["H", 0.5114, 0.5345, 0.8973], ["H", 0.3488, 0.5706, 0.8478], ["H", 0.7289, 0.1587, 0.9064], ["H", 0.3858, 0.8853, 0.9104]]}, "structure_after_r2scan": {"lattice_angstrom": [[11.0, 0.0, 0.0], [-5.5, 9.526, 0.0], [0.0, 0.0, 24.477]], "sites_fractional": [["Mo", 0.1563, 0.5978, 0.067], ["S", 0.8238, 0.2649, 0.0037], ["S", 0.8211, 0.2642, 0.1299], ["Mo", 0.3222, 0.9323, 0.0679], ["S", 0.9899, 0.5989, 0.0034], ["S", 0.9898, 0.5977, 0.1311], ["Mo", 0.1559, 0.0979, 0.0676], ["S", 0.8232, 0.7645, 0.0034], ["S", 0.823, 0.7652, 0.1313], ["Mo", 0.3226, 0.4313, 0.0675], ["S", 0.9899, 0.0982, 0.0034], ["S", 0.9888, 0.0973, 0.131], ["Mo", 0.4903, 0.7658, 0.0671], ["S", 0.1564, 0.4311, 0.0032], ["S", 0.156, 0.4315, 0.1309], ["Mo", 0.4899, 0.2647, 0.0673], ["S", 0.1559, 0.9318, 0.0038], ["S", 0.1556, 0.9318, 0.1319], ["Mo", 0.6572, 0.5979, 0.0675], ["S", 0.3227, 0.2646, 0.0037], ["S", 0.3236, 0.2647, 0.1313], ["Mo", 0.8227, 0.9312, 0.067], ["S", 0.4896, 0.5978, 0.0041], ["S", 0.4905, 0.5991, 0.1309], ["Mo", 0.6551, 0.0977, 0.0666], ["S", 0.323, 0.7657, 0.0036], ["S", 0.3234, 0.7656, 0.1306], ["Mo", 0.8229, 0.4317, 0.0668], ["S", 0.4873, 0.0972, 0.0037], ["S", 0.4902, 0.0984, 0.1313], ["Mo", 0.9896, 0.7651, 0.0676], ["S", 0.656, 0.4311, 0.0031], ["S", 0.6572, 0.4314, 0.1311], ["Mo", 0.99, 0.2648, 0.0674], ["S", 0.6561, 0.9317, 0.0028], ["S", 0.6566, 0.9323, 0.1308], ["O", 0.7195, 0.4795, 0.3698], ["Al", 0.6123, 0.9221, 0.7633], ["O", 0.6314, 0.0859, 0.3021], ["O", 0.2285, 0.0227, 0.5587], ["Al", 0.983, 0.7307, 0.7812], ["Al", 0.4036, 0.043, 0.5506], ["O", 0.2628, 0.5831, 0.8339], ["O", 0.7038, 0.8928, 0.3588], ["O", 0.5617, 0.4305, 0.2674], ["O", 0.6868, 0.7202, 0.5854], ["O", 0.2727, 0.0555, 0.3557], ["O", 0.6837, 0.4541, 0.6727], ["Nb", 0.6211, 0.3567, 0.5934], ["O", 0.5871, 0.4659, 0.5478], ["O", 0.4008, 0.2716, 0.7287], ["O", 0.4025, 0.9079, 0.872], ["O", 0.467, 0.9898, 0.4882], ["O", 0.0125, 0.482, 0.4252], ["Al", 0.8628, 0.1102, 0.5615], ["Al", 0.085, 0.838, 0.5651], ["O", 0.0788, 0.624, 0.334], ["O", 0.7376, 0.9435, 0.5148], ["O", 0.4917, 0.3646, 0.4431], ["Al", 0.0141, 0.7521, 0.3156], ["Al", 0.6147, 0.6852, 0.6535], ["Al", 0.535, 0.7379, 0.3702], ["Al", 0.543, 0.0967, 0.849], ["Al", 0.7166, 0.3238, 0.3847], ["O", 0.6665, 0.073, 0.808], ["Al", 0.1743, 0.4051, 0.7946], ["O", 0.9767, 0.6292, 0.7209], ["Al", 0.1674, 0.1495, 0.5889], ["O", 0.9796, 0.2686, 0.2301], ["Al", 0.19, 0.0218, 0.2867], ["Al", 0.2919, 0.4569, 0.659], ["O", 0.4398, 0.9566, 0.6049], ["O", 0.5323, 0.1994, 0.3757], ["O", 0.9955, 0.2391, 0.4461], ["Al", 0.4111, 0.2983, 0.8021], ["O", 0.7494, 0.3244, 0.4531], ["O", 0.3837, 0.137, 0.2633], ["O", 0.5224, 0.772, 0.6396], ["Al", 0.7576, 0.6401, 0.5426], ["Al", 0.8203, 0.8415, 0.7493], ["Nb", 0.4568, 0.0593, 0.3195], ["O", 0.8809, 0.7566, 0.3645], ["O", 0.251, 0.5535, 0.6089], ["Al", 0.2873, 0.7601, 0.8272], ["O", 0.0079, 0.9083, 0.2897], ["O", 0.0565, 0.759, 0.4378], ["O", 0.816, 0.5506, 0.5897], ["Al", 0.3745, 0.8909, 0.7124], ["Al", 0.0479, 0.2196, 0.2835], ["Al", 0.9202, 0.3328, 0.4735], ["O", 0.9112, 0.0849, 0.3212], ["O", 0.2516, 0.3161, 0.6165], ["O", 0.0307, 0.4719, 0.5226], ["Al", 0.8604, 0.6194, 0.6604], ["O", 0.8763, 0.6138, 0.2719], ["O", 0.7306, 0.0052, 0.61], ["O", 0.0249, 0.106, 0.5424], ["Nb", 0.113, 0.6491, 0.4743], ["O", 0.993, 0.4869, 0.6432], ["O", 0.2825, 0.9821, 0.7044], ["O", 0.8026, 0.2013, 0.5214], ["O", 0.4518, 0.1788, 0.829], ["O", 0.6242, 0.7617, 0.7683], ["O", 0.006, 0.8851, 0.7447], ["Al", 0.4399, 0.8182, 0.4796], ["O", 0.8444, 0.2612, 0.7212], ["O", 0.1983, 0.8555, 0.2854], ["Al", 0.5484, 0.4366, 0.7146], ["O", 0.2022, 0.1579, 0.4483], ["O", 0.7039, 0.2349, 0.6254], ["O", 0.544, 0.6378, 0.8711], ["Nb", 0.3498, 0.2258, 0.4006], ["O", 0.4467, 0.2263, 0.6256], ["Al", 0.8562, 0.8939, 0.3243], ["Al", 0.9108, 0.7869, 0.4458], ["O", 0.5588, 0.9902, 0.7035], ["Al", 0.3259, 0.1509, 0.6783], ["O", 0.1816, 0.1786, 0.2685], ["O", 0.5561, 0.2069, 0.5354], ["O", 0.7247, 0.7506, 0.2784], ["O", 0.2881, 0.3478, 0.8127], ["Al", 0.0332, 0.1153, 0.4683], ["O", 0.8418, 0.3005, 0.3476], ["Al", 0.7643, 0.0968, 0.3497], ["O", 0.5524, 0.7872, 0.439], ["Al", 0.6113, 0.051, 0.6377], ["O", 0.3526, 0.3358, 0.3436], ["O", 0.7028, 0.0766, 0.4204], ["O", 0.9066, 0.949, 0.4377], ["O", 0.3973, 0.8859, 0.35], ["O", 0.0216, 0.7884, 0.633], ["O", 0.1257, 0.7413, 0.8143], ["O", 0.7713, 0.7225, 0.6887], ["O", 0.1904, 0.4754, 0.7196], ["O", 0.5706, 0.4704, 0.7852], ["O", 0.4106, 0.8357, 0.7746], ["O", 0.8203, 0.7166, 0.8043], ["Al", 0.1001, 0.9114, 0.6855], ["O", 0.1775, 0.751, 0.5437], ["Al", 0.6455, 0.1522, 0.4841], ["Al", 0.63, 0.8417, 0.5711], ["O", 0.813, 0.0002, 0.752], ["O", 0.938, 0.7881, 0.5237], ["Al", 0.7314, 0.9354, 0.4427], ["O", 0.3433, 0.4425, 0.2437], ["O", 0.6422, 0.1753, 0.9076], ["O", 0.2617, 0.7404, 0.6733], ["O", 0.1226, 0.388, 0.3206], ["O", 0.5811, 0.6032, 0.3681], ["Nb", 0.6913, 0.5829, 0.3059], ["O", 0.7407, 0.6451, 0.4669], ["Al", 0.28, 0.5169, 0.2911], ["Al", 0.6339, 0.6386, 0.813], ["O", 0.147, 0.0726, 0.6548], ["O", 0.4528, 0.7649, 0.5443], ["Al", 0.0749, 0.4457, 0.588], ["Al", 0.2593, 0.7424, 0.3143], ["Al", 0.3616, 0.7474, 0.6093], ["O", 0.2835, 0.7025, 0.4463], ["O", 0.3716, 0.6534, 0.3364], ["Al", 0.0165, 0.4452, 0.3562], ["Al", 0.628, 0.5219, 0.4213], ["O", 0.4734, 0.5236, 0.6778], ["O", 0.9685, 0.2651, 0.6063], ["Al", 0.8507, 0.1714, 0.7769], ["Al", 0.1096, 0.5827, 0.6973], ["O", 0.2563, 0.643, 0.2522], ["Al", 0.3731, 0.3013, 0.2719], ["O", 0.0024, 0.2884, 0.8107], ["Al", 0.8703, 0.3031, 0.6558], ["H", 0.8834, 0.2095, 0.2195], ["H", 0.193, 0.6267, 0.2224], ["H", 0.8871, 0.5351, 0.2617], ["H", 0.4022, 0.5015, 0.214], ["H", 0.5287, 0.5789, 0.9022], ["H", 0.349, 0.587, 0.8474], ["H", 0.737, 0.1945, 0.9036], ["H", 0.3862, 0.9055, 0.9108]]}, "definitions": "The barrier for holes is the channel's valence edge less the insulator's, and that for electrons is the insulator's conduction edge less the channel's. By our own rule, the glass's valence edge passes over one filled level for every 20 anions, which in oxides usually puts it 0.2 to 0.7 eV under the highest, and with nitrogen can put it further. Its conduction edge passes over up to as many empty levels that are spread over fewer than ten atoms.", "run_times": ["r²SCAN and HSE06 on the channel in our DFT code, 2 runs (3 to 12 atoms): 8 to 30 s each on 16 vCPUs (AMD EPYC, Intel Xeon).", "melt, quench and vibrations of the glass with PET-MAD, 6 runs (120 atoms): 2,654 to 5,078 s each on 4 vCPUs (AMD EPYC).", "r²SCAN relaxation of the glass in our DFT code, 6 runs (120 atoms): 116 to 517 s each on 16 vCPUs (AMD EPYC, Intel Xeon).", "levels of the glass in our DFT code, once with HSE06 and twice with dielectric-dependent PBE0, 6 runs (120 atoms): 138 to 268 s each on 16 vCPUs (AMD EPYC).", "melt and quench of the film with PET-MAD, 16 runs (142 atoms): 1,192 to 1,710 s each on 4 vCPUs (Intel Xeon).", "relaxation of the sheet on the film with PET-MAD and D3, 16 runs (178 atoms): 500 to 867 s each on 4 vCPUs (AMD EPYC).", "r²SCAN+rVV10 relaxation of the stack in our DFT code, 16 runs (178 atoms): 46 to 135 s each on 16 vCPUs (AMD EPYC, Intel Xeon)."]}